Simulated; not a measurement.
{"formula": "LaZn2Sb2", "space_group": "P-3m1", "property": "orbital make-up of the electronic states", "method": {"name": "r²SCAN+rVV10, with Löwdin's projections of the states", "program": "our DFT code", "known_error": "In our tests on 61 crystals, our DFT code and VASP agreed within 0.05 eV on a centre and 1 point on a share nine times in ten, but another choice of orbitals often changes a share by 10 to 60% of itself, and typically moves a centre by 0.1 eV, or by 0.3 for an early metal's d and 0.7 for a metal's p."}, "notes": ["Our DFT code projects the states on free atoms' orbitals, made orthogonal by Löwdin's method, and our own script averages over energy, so counts and shares are approximate.", "A shell's centre is the mean energy of the middle 80% of its filled states, over all its element's atoms, and its marks are the means around their 10% and 90% points. Its count includes its share of the bonds, so a formally empty shell has one too.", "In our tests against measurement (in arXiv:1505.05245 and arXiv:2007.11150), r²SCAN put the d states of Zn and Cd 1.6 to 3.2 eV too high.", "Energies are from the Fermi level, and states are counted down to −12 eV, or −17 for La 5d, Zn 3d, Sb 5s and Sb 5p. A shell may have gaps between its marks, so its centre is a mean and needn't be a level. Weight in a distant band can pull a mark far out, and the centre too.", "Densities of states are of both spins, and are converged to about 5%, except beside narrow peaks and in dips. Those at the Fermi level are averaged over about 0.1 eV, so beside a steep edge they take in its tail.", "The rest of the states lies in shells that aren't named, such as most elements' outer s, or in no orbital, as between the atoms. Most metals' empty p shells aren't projected on, so their neighbours' counts and shares take in part of that weight.", "The d shell of La is wide enough to take in part of the neighbours' states, so its weight in the filled states and at the Fermi level can be too high.", "The f shell of La is empty in the free atom, so its count is mixed in from other states, and its weight in the filled states and at the Fermi level depends much on the projection.", "These states are calculated without spin–orbit coupling, which would split Sb 5p."], "structure": {"cell": {"a": 4.62, "c": 7.043}, "sites": [["La", "1a", 0, 0, 0], ["Zn", "2d", "1/3", "2/3", 0.3378], ["Sb", "2d", "1/3", "2/3", 0.7241]], "relaxed_in": "r²SCAN+rVV10", "starting_structure": "a calculated one from the Alexandria database"}, "values": {"filled_shells": {"La 5d": {"electrons_per_atom": 2.3, "centre_eV": -2.95, "lower_mark_eV": null, "upper_mark_eV": -0.3}, "La 4f": {"electrons_per_atom": 0.2, "centre_eV": -1.9, "lower_mark_eV": -5.1, "upper_mark_eV": -0.2}, "Zn 3d": {"electrons_per_atom": 10.0, "centre_eV": -8.02, "lower_mark_eV": -8.1, "upper_mark_eV": -7.8}, "Sb 5s": {"electrons_per_atom": 1.7, "centre_eV": -10.1, "lower_mark_eV": -11.1, "upper_mark_eV": -5.8}, "Sb 5p": {"electrons_per_atom": 4.2, "centre_eV": -3.3, "lower_mark_eV": -6.0, "upper_mark_eV": -1.6}}, "states_at_the_fermi_level_per_eV_per_atom": 0.33, "mean_states_per_eV_per_atom_in_ranges_from_the_fermi_level": {"−1.5 to 0 eV": 0.21, "−0.3 to 0 eV": 0.36, "0 to 0.3 eV": 0.35, "0 to 1.5 eV": 0.99}, "shares_at_the_fermi_level_percent": {"La 5d": 44, "Sb 5p": 20, "La 4f": 6, "Sb 5s": 2, "Zn 3d": 1, "the rest": 26}, "states_at_the_fermi_level_per_eV_per_atom_of_its_element": {"La 5d": 0.73, "La 4f": 0.1, "Zn 3d": 0.007, "Sb 5s": 0.019, "Sb 5p": 0.17}}, "ground_state": {"method": "r²SCAN+rVV10", "program": "our DFT code", "energy_above_hull_meV_per_atom": 93, "magnetic_order": "none"}, "notes_on_the_results": {"notes": ["Part of La 5d lies far down, among the s bands, which pull its lower mark down to −8.2 eV, so that isn't given as a value.", "Within 1.5 eV of the Fermi level the density of states, per eV and atom and averaged over about 0.1 eV, is highest (4.46) at the upper end of that range. Within 1.5 eV of the Fermi level it is lowest (0.031) at −0.80 eV."]}, "run_times": {"this_property": ["Our DFT code, r²SCAN+rVV10 single point with density of states (5 atoms, 405 k-points, 2,560-point k-mesh for the density of states): 12 s on 16 vCPUs (AMD EPYC)."]}}